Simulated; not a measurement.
{"formula": "Cs2PtNpO6", "space_group": "I4/mmm", "property": "relaxed structure and formation energy", "method": {"name": "r²SCAN", "program": "dft", "known_error": "On compounds of Pa to Cm in our tests, with or without rVV10, it missed over 50 measured formation enthalpies by 0.07 to 0.08 eV per atom and 147 volumes by 2.2% on average."}, "notes": ["A learned potential took the relaxation's first steps, and DFT finished it. No distortion of lower symmetry was looked for, except any that an order of spins or orbitals brings, so the crystal may be unstable against one.", "The values with spin–orbit coupling rest on a further run, with no atom moved and the spins started along c. All the others leave it out. With Pa to Cm we haven't tested the coupling's effect on the formation energy against measurement, and it can differ much between functionals and between programs.", "The hull is built from a list of measured and predicted phases of these elements, in the same method. Most of those were relaxed by a learned potential and then loosely by DFT, which in a few left the potential's cell as it was.", "In our tests the cohesive energies of 22 transition metals missed by 0.4 eV per atom on average, and a compound carries its elements' errors in proportion.", "In our tests the cohesive energies of Th to Cm missed by up to 1 eV per atom.", "A label such as O1 counts that element's sites, in the structure's order.", "The formation energy is relative to bcc Cs, fcc Pt, α-Np and O₂ molecules.", "Our list of phases has no other structure of this formula, so none was compared.", "A partly filled 5f shell has several states in r²SCAN, and a calculation can end in one that is up to 0.1 eV per atom above the lowest, with another gap and another ranking of the magnetic orders.", "The moments on neptunium are the spins alone, without the orbital moment, which opposes the spin and is usually as large or larger. The real moments on neptunium, and their order, may be quite different, or they may vanish.", "Neptunium has no stable isotope, so this crystal is radioactive.", "Its gap is called direct or indirect in the zone of the magnetic cell, which is twice as large as the crystal's primitive cell and folds its bands. r²SCAN puts the filled 5f levels of neptunium too high and the empty ones too low, so the real gap may be much wider than r²SCAN's, as it was by 1.5 to 2 eV in our tests of three dioxides.", "Its two gaps alone don't show whether spin–orbit coupling has inverted the bands.", "The magnetic orders were compared without spin–orbit coupling, which is strong on Pt, and can change which is lowest.", "r²SCAN can choose the wrong magnetic order, or give one to a crystal that really has none."], "values": {"formation_energy_eV_per_atom": -1.999, "energy_above_hull_meV_per_atom": 79, "cohesive_energy_eV_per_atom": 4.84, "band_gap_eV": 0.34, "gap_is_direct": true, "least_direct_gap_eV": 0.34, "density_g_per_cm3": 7.02, "volume_Å3_per_atom": 18.77, "magnetic_order": "antiferromagnetic", "kind_of_order_is_decided_in_this_method": true, "net_moment_μB_per_formula_unit": 0.0, "formation_energy_with_spin_orbit_eV_per_atom": -2.029, "band_gap_with_spin_orbit_eV": 0.28, "dimensions_of_bonding": 3, "is_polar": false, "nearest_neighbours_Å": {"Np–O": 1.85, "Pt–O": 1.92, "Cs–O": 3.06}, "neighbours": {"Cs": "12 O (4 at 3.06 and 8 at 3.45 Å)", "Pt": "4 O at 1.92 Å [PtO₄ square]", "Np": "6 O (2 at 1.85 and 4 at 2.21 Å, the nearest two 180° apart) [NpO₆ octahedron, uneven bonds]", "O1": "1 Np at 1.85 Å and 4 Cs at 3.06 Å", "O2": "1 Pt at 1.92 Å, 1 Np at 2.21 Å and 4 Cs at 3.45 Å"}, "lowest_mixture_of_other_formulas": [{"formula": "Cs2NpO4", "space_group": "I4/mmm", "share_of_atoms": 0.7, "formation_energy_eV_per_atom": -2.701, "structure_is_from": "the Materials Project"}, {"formula": "PtO2", "space_group": "Pnnm", "share_of_atoms": 0.3, "formation_energy_eV_per_atom": -0.625, "structure_is_from": "the Materials Project"}], "energy_above_that_mixture_meV_per_atom": 79}, "structure": {"cell": {"a": 5.83, "c": 11.048}, "sites": [["Cs", "4d", 0, 0.5, 0.25], ["Pt", "2a", 0, 0, 0], ["Np", "2b", 0, 0, 0.5], ["O", "4e", 0, 0, 0.3329], ["O", "8h", 0.2323, 0.2323, 0]], "relaxed_in": "r²SCAN", "before_relaxation": {"source": "a calculated one from the Alexandria database", "space_group": "I4/mmm", "cell": {"a": 5.777, "c": 11.564}, "sites": [["Cs", "4d", 0, 0.5, 0.25], ["Pt", "2a", 0, 0, 0], ["Np", "2b", 0, 0, 0.5], ["O", "4e", 0, 0, 0.337], ["O", "8h", 0.2398, 0.2398, 0]]}}, "notes_on_the_results": {"notes": ["Through its 4 O, Pt shares corners with 4 Np. Through its 6 O, Np shares corners with 4 Pt. That count leaves out Cs.", "A distortion to a lower symmetry strains the crystal by up to 1.1% and shifts atoms by up to 0.09 Å, which is averaged out in the structure that is given. Before that averaging, Np has 6 O (2 at 1.85, 2 at 2.09 and 2 at 2.32 Å); Pt has 4 O (2 at 1.85 and 2 at 1.98 Å)."]}, "run_times": {"relaxation_and_ground_state": ["The learned potential PET-OMat, first guess at the structure, which DFT may not use (10 atoms): 6 s on 4 vCPUs (AMD EPYC).", "r²SCAN single point, 17 runs: from 10 s (10 atoms, 5×5×5 k-mesh, light settings) to 97 s (20 atoms, 64 k-points, spin-polarised, light settings) on 4 vCPUs (Intel Xeon), summing to 12 min.", "r²SCAN single point, 26 runs (spin-polarised): from 11 s (10 atoms, 75 k-points, light settings) to 90 s (20 atoms, 64 k-points, light settings) on 16 vCPUs, summing to 18 min.", "r²SCAN relaxation, 8 runs (spin-polarised): from 10 s (10 atoms, 200 k-points, 2 steps) to 5.2 min (20 atoms, 120 k-points, 6 steps) on 16 vCPUs, summing to 14 min.", "r²SCAN single point with band energies, 3 runs (20 atoms, spin-polarised): from 17 s (36 k-points, bands at 11 k-points) to 51 s (128 k-points, bands at 16 k-points) on 16 vCPUs (Intel Xeon), summing to 1.9 min.", "r²SCAN+SOC single point with band energies, 2 runs (20 atoms, 36 k-points): 3.4 min (bands at 11 k-points) and 16 min (with a search for the band edges over many further k-points) on 16 vCPUs (Intel Xeon).", "Together these used 15 vCPU-hours."]}}